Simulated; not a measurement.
{"formula": "BaCaSn", "space_group": "P4/nmm", "property": "phonon spectrum", "method": {"name": "harmonic phonons by finite displacements in r²SCAN", "program": "The DFT code for the forces and phonopy 4.13 for the interpolation, with our own scripts for the force constants and sums", "known_error": "In our tests of r²SCAN on insulators without moments, the highest optical frequency at Γ, without any longitudinal shift, was typically 1.3% from the measured one (91 crystals) and the entropy at 298 K 1.2% (62), with nine in ten within about 6 and 4%, but one soft polar mode was 30% too low."}, "notes": ["The force constants are from frozen waves at 8 distinct wavevectors, on a superlattice that is at least 14 Å across.", "The LO–TO splitting is from Born charges and ε∞ found by perturbation theory with r²SCAN.", "The sums over the modes are given whether or not the crystal survives to each temperature, and leave out anharmonicity and thermal expansion.", "An instability between the calculated wavevectors could be missed, as could a weak one to a uniform strain.", "The Debye temperature is that of a Debye spectrum with the same mean frequency, and can lie far from the usual one, which rests on the sound waves.", "The dispersion's lines are in the reciprocal axes of the conventional cell, and run from Γ up to the wave that doubles the primitive cell. A point with * is interpolated, which is least sure for the lowest branches, and can make a real mode imaginary. At ζ = 0 the longitudinal modes have their shift for that direction.", "The values leave out spin–orbit coupling.", "The remaining notes are on the crystal's structure and ground state.", "With spin–orbit coupling a gap in r²SCAN is usually too narrow, so it needn't be nearer the real one than the gap without."], "caution": "The crystal's structure or ground state is in some doubt; see the notes after the results.", "structure": {"origin_choice": 2, "cell": {"a": 5.272, "c": 8.415}, "sites": [["Ba", "2c", 0.25, 0.25, 0.3555], ["Ca", "2a", 0.75, 0.25, 0], ["Sn", "2c", 0.25, 0.25, 0.7759]], "relaxed_in": "r²SCAN", "starting_structure": "a calculated one from the Alexandria database"}, "values": {"has_imaginary_modes": false, "highest_frequency_cm-1": 216, "optical_frequencies_at_gamma_cm-1": [53, 53, 61, 61, 80, 80, 82, 99, 107, 139, 152, 152, 180, 195, 195], "frequencies_at_zone_boundary_cm-1": {"Z": [30, 30, 38, 38, 58, 70, 70, 70, 79, 79, 84, 126, 139, 152, 152, 188, 194, 194], "M": [35, 35, 71, 71, 74, 74, 77, 77, 92, 92, 99, 99, 124, 124, 157, 157, 216, 216], "A": [46, 46, 56, 56, 61, 61, 82, 82, 98, 98, 105, 105, 124, 124, 158, 158, 208, 208], "R": [50, 50, 51, 51, 61, 61, 70, 70, 88, 88, 111, 111, 155, 155, 174, 174, 179, 179], "X": [50, 50, 58, 58, 68, 68, 70, 70, 90, 90, 100, 100, 156, 156, 174, 174, 181, 181]}, "dispersion_cm-1": {"(ζ, 0, 0)": {"ζ = 0": [0, 0, 0, 53, 61, 61, 74, 80, 80, 82, 99, 107, 139, 152, 167, 180, 195, 195], "ζ = 1/8*": [17, 17, 27, 54, 61, 62, 71, 80, 83, 84, 99, 106, 140, 154, 168, 177, 193, 194], "ζ = 1/4*": [31, 34, 48, 58, 59, 62, 71, 79, 84, 90, 98, 105, 143, 159, 171, 171, 189, 191], "ζ = 3/8*": [42, 51, 55, 56, 61, 64, 75, 78, 80, 95, 96, 103, 149, 164, 166, 175, 182, 186], "ζ = 1/2": [50, 50, 58, 58, 68, 68, 70, 70, 90, 90, 100, 100, 156, 156, 174, 174, 181, 181]}, "(ζ, ζ, 0)": {"ζ = 0": [0, 0, 0, 53, 61, 61, 74, 80, 80, 82, 99, 107, 139, 152, 167, 180, 195, 195], "ζ = 1/8*": [23, 25, 36, 54, 59, 63, 72, 83, 83, 86, 99, 106, 140, 151, 173, 175, 187, 198], "ζ = 1/4": [38, 44, 52, 58, 60, 67, 76, 86, 87, 89, 96, 104, 136, 152, 165, 166, 191, 204], "ζ = 3/8*": [37, 40, 62, 67, 72, 72, 78, 83, 89, 93, 95, 101, 128, 138, 155, 159, 208, 212], "ζ = 1/2": [35, 35, 71, 71, 74, 74, 77, 77, 92, 92, 99, 99, 124, 124, 157, 157, 216, 216]}, "(0, 0, ζ)": {"ζ = 0": [0, 0, 0, 53, 53, 61, 61, 80, 80, 82, 107, 120, 139, 152, 152, 186, 195, 195], "ζ = 1/8*": [9, 9, 16, 51, 51, 63, 63, 80, 80, 81, 103, 122, 139, 152, 152, 187, 195, 195], "ζ = 1/4*": [18, 18, 33, 46, 46, 66, 66, 80, 80, 80, 95, 124, 139, 152, 152, 187, 195, 195], "ζ = 3/8*": [25, 25, 41, 41, 48, 69, 69, 76, 79, 79, 87, 125, 139, 152, 152, 188, 195, 195], "ζ = 1/2": [30, 30, 38, 38, 58, 70, 70, 70, 79, 79, 84, 126, 139, 152, 152, 188, 194, 194]}}, "density_of_states": {"bin_width_cm-1": 20, "percent_of_modes": [0, 4, 17, 22, 16, 7, 4, 10, 9, 7, 4]}, "mean_frequency_cm-1": 103, "mean_frequency_by_element_cm-1": {"Ba": 63, "Ca": 159, "Sn": 88}, "debye_temperature_of_the_mean_frequency_K": 198, "widest_gap_cm-1": 0, "zero_point_energy_meV_per_atom": 19.2, "vibrational_free_energy_meV_per_atom": {"50 K": 18, "100 K": 10, "200 K": -20, "298 K": -63, "600 K": -236, "1000 K": -526}, "vibrational_entropy_J_per_K_mol_atoms": {"50 K": 8.9, "100 K": 20.8, "200 K": 36.2, "298 K": 45.8, "600 K": 63.0, "1000 K": 75.7}, "isochoric_heat_capacity_J_per_K_mol_atoms": {"50 K": 13.4, "100 K": 20.4, "200 K": 23.6, "298 K": 24.3, "600 K": 24.8, "1000 K": 24.9}, "isochoric_specific_heat_at_298_K_J_per_g_K": 0.246, "mean_on_site_force_constant_N_per_m": {"Ba": 37, "Ca": 63, "Sn": 60}, "rms_displacement_along_one_axis_at_298_K_Å": {"Ba": 0.139, "Ca": 0.114, "Sn": 0.112}, "rms_displacement_along_one_axis_at_0_K_Å": {"Ba": 0.047, "Ca": 0.055, "Sn": 0.043}, "rms_displacement_by_axis_at_298_K_Å": {"Ba": {"c": 0.121, "perpendicular to c": 0.147}, "Ca": {"c": 0.123, "perpendicular to c": 0.109}, "Sn": {"c": 0.11, "perpendicular to c": 0.112}}}, "ground_state": {"method": "r²SCAN", "program": "dft", "energy_above_hull_meV_per_atom": 11, "magnetic_order": "none"}, "notes_on_the_results": {"notes": ["The optical frequencies at Γ are without the shift of the longitudinal modes, which takes none above the highest.", "The zone's boundary is listed only where a wave doubles the cell. The softest mode there has 62% of its kinetic energy on Sn, 19% on Ba and 19% on Ca, and moves the atoms mostly perpendicular to c.", "The spectrum has no gap wider than 6 cm⁻¹.", "The remaining notes are on the crystal's structure and ground state.", "The crystal lies 11 meV per atom above another structure of this formula, one from the Materials Project in space group Pnma.", "In r²SCAN, a gap as narrow as this crystal's is often half the real one, or less."]}, "run_times": {"this_property": ["r²SCAN single point (6 atoms, 256 k-points): 18 s on 4 vCPUs (Intel Xeon).", "r²SCAN single point, 25 runs: from 17 s (6 atoms, 256 k-points) to 2.4 min (24 atoms, 64 k-points) on 16 vCPUs, summing to 18 min.", "r²SCAN DFPT permittivity and Born charges with their ground state (6 atoms, 150 k-points, 980-point k-mesh for the density and further k-points of its own for the field's response): 78 s on 16 vCPUs (Intel Xeon).", "phonopy, phonon spectrum and thermal properties from given force constants (6 atoms): 2 s on 4 vCPUs (AMD EPYC).", "phonopy, phonon density of states from given force constants (6 atoms): 2 s on 4 vCPUs (AMD EPYC).", "phonopy, phonon dispersion from given force constants (6 atoms): 2 s on 4 vCPUs (AMD EPYC).", "Together these used 5.2 vCPU-hours."]}}